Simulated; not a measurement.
{"formula": "NbRuCuSn", "space_group": "F-43m", "property": "relaxed structure and formation energy", "method": {"name": "r²SCAN", "program": "dft", "known_error": "On alloys and other crystals with few anions or none in our tests, it missed measured formation enthalpies by 0.05 eV per atom and volumes by 1.5% on average. Its competing phases and elements may have used any of our builds. Put on one zero, their energies agreed within 0.13 meV per atom in nine of ten, but about one magnetic run in fifty ended in another state."}, "notes": ["A learned potential took the relaxation's first steps, and DFT finished it. No distortion of lower symmetry was looked for, except any that an order of spins or orbitals brings, so the crystal may be unstable against one.", "The values with spin–orbit coupling rest on a further run, with no atom moved. All the others leave it out.", "The hull is built from a list of measured and predicted phases of these elements, in the same method. Most of those were relaxed by a learned potential and then loosely by DFT, which in a few left the potential's cell as it was.", "In our tests the cohesive energies of 22 transition metals missed by 0.4 eV per atom on average, and a compound carries its elements' errors in proportion.", "The formation energy is relative to bcc Nb, hcp Ru, fcc Cu and grey Sn.", "Our list of phases has no other structure of this formula, so none was compared.", "In an intermetallic compound, boride, carbide or silicide of a transition metal, the gap in r²SCAN can be too wide as well as too narrow."], "caution": "Some of these results are doubtful; see the notes after them.", "structure": {"cell": {"a": 6.324}, "sites": [["Nb", "4a", 0, 0, 0], ["Ru", "4c", 0.25, 0.25, 0.25], ["Cu", "4d", 0.75, 0.75, 0.75], ["Sn", "4b", 0.5, 0.5, 0.5]], "relaxed_in": "r²SCAN", "before_relaxation": {"source": "a calculated one from the Open Quantum Materials Database", "space_group": "F-43m", "cell": {"a": 6.365}, "sites": [["Nb", "4a", 0, 0, 0], ["Ru", "4c", 0.25, 0.25, 0.25], ["Cu", "4d", 0.75, 0.75, 0.75], ["Sn", "4b", 0.5, 0.5, 0.5]]}}, "values": {"formation_energy_eV_per_atom": -0.146, "energy_above_hull_meV_per_atom": 105, "cohesive_energy_eV_per_atom": 5.12, "band_gap_eV": 0.2, "gap_is_direct": false, "least_direct_gap_eV": 0.99, "density_g_per_cm3": 9.88, "volume_Å3_per_atom": 15.8, "magnetic_order": "none", "formation_energy_with_spin_orbit_eV_per_atom": -0.145, "band_gap_with_spin_orbit_eV": 0.2, "least_direct_gap_with_spin_orbit_eV": 0.99, "dimensions_of_bonding": 3, "is_polar": false, "nearest_neighbours_Å": {"Nb–Cu": 2.74, "Ru–Sn": 2.74}, "neighbours": {"Nb": "4 Cu at 2.74 Å, 4 Ru at 2.74 Å and 6 Sn at 3.16 Å", "Ru": "4 Sn at 2.74 Å, 4 Nb at 2.74 Å and 6 Cu at 3.16 Å", "Cu": "4 Nb at 2.74 Å, 4 Sn at 2.74 Å and 6 Ru at 3.16 Å", "Sn": "4 Ru at 2.74 Å, 4 Cu at 2.74 Å and 6 Nb at 3.16 Å"}, "lowest_mixture_of_other_formulas": [{"formula": "Nb2Ru3Sn2", "space_group": "R3m", "share_of_atoms": 0.583, "formation_energy_eV_per_atom": -0.383, "structure_is_from": "OQMD"}, {"formula": "Cu", "share_of_atoms": 0.25}, {"formula": "Nb6Sn5", "space_group": "Immm", "share_of_atoms": 0.131, "formation_energy_eV_per_atom": -0.183, "structure_is_from": "the Materials Project"}, {"formula": "NbSn2", "space_group": "Fddd", "share_of_atoms": 0.036, "formation_energy_eV_per_atom": -0.114, "structure_is_from": "the Materials Project"}], "energy_above_that_mixture_meV_per_atom": 105}, "notes_on_the_results": {"notes": ["With a gap as narrow as this crystal's, r²SCAN can put the wrong valley lowest, as it does in Ge.", "In a separate calculation of its elastic constants at 0 K, a strain lowered the structure's energy, so it came out mechanically unstable. These values are for it undistorted.", "No moments survive from a start with parallel spins.", "The band gap is indirect, from L to X. The least direct gap lies at L."]}, "run_times": {"relaxation_and_ground_state": ["The learned potential PET-MAD, first guess at the structure, which DFT may not use (4 atoms): 17 s on 4 vCPUs (AMD EPYC).", "r²SCAN single point, 4 runs (4 atoms): from 5 s (5×5×5 k-mesh, spin-polarised) to 6 s (9×9×9 k-mesh) on 4 vCPUs (AMD EPYC), summing to 21 s.", "r²SCAN relaxation (4 atoms, 7×7×7 k-mesh, 4 steps): 7 s on 4 vCPUs (AMD EPYC).", "r²SCAN single point with band energies, 2 runs (4 atoms, 7×7×7 k-mesh): 5 s (bands at 6 k-points) and 8 s (bands at 74 k-points) on 4 vCPUs (AMD EPYC).", "r²SCAN+SOC single point with band energies (4 atoms, 6×6×6 k-mesh, bands at 9 k-points): 8 s on 4 vCPUs (AMD EPYC).", "Together these used 4.4 vCPU-minutes."]}}